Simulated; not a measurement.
{"formula": "Ca2Pd3AuSn4", "space_group": "P-4m2", "property": "Bader charges", "method": {"name": "r²SCAN, with Bader's analysis of the density", "program": "our DFT code", "known_error": "In our tests on over 100 crystals, our DFT code's and VASP's mean charges of an element differed by 0.01 e in the median, and by about 0.3 e at most, in perchlorates, where our DFT code's match a calculation with all the electrons."}, "notes": ["Sites are numbered by element in the order of the structure's list, and are given only where an element's atoms differ by 0.05 e or more.", "A Bader charge is not an oxidation state: in a salt it's usually smaller, and in an alloy it also counts how the atoms share the space.", "Our own script averages the atoms' charges, and gives any maximum of the density on a bond between two like atoms of a non-metal or metalloid to those atoms.", "Electrons between the atoms, as in an electride, count as an atom's unless the density has a maximum there.", "The values leave out spin–orbit coupling."], "values": {"mean_charges_e": {"Ca": 1.46, "Pd": -0.93, "Au": -0.96, "Sn": 0.21}, "charges_of_unlike_sites_e": {"Pd1": -0.7, "Pd2": -1.04}, "mean_basin_volumes_Å3": {"Ca": 15.4, "Pd": 24.5, "Au": 26.3, "Sn": 24.1}}, "structure": {"cell": {"a": 4.559, "c": 10.927}, "sites": [["Ca", "2g", 0, 0.5, 0.2436], ["Pd", "1a", 0, 0, 0], ["Pd", "2g", 0, 0.5, 0.6299], ["Au", "1b", 0.5, 0.5, 0], ["Sn", "1c", 0.5, 0.5, 0.5], ["Sn", "1d", 0, 0, 0.5], ["Sn", "2g", 0, 0.5, 0.8676]], "relaxed_in": "r²SCAN", "starting_structure": "a calculated one from the Alexandria database"}, "ground_state": {"method": "r²SCAN", "program": "our DFT code", "energy_above_hull_meV_per_atom": 50, "magnetic_order": "none"}, "run_times": {"this_property": ["Our DFT code, r²SCAN single point with Bader charges (10 atoms, 384 k-points): 41 s on 4 vCPUs (AMD EPYC)."]}}